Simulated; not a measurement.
{"property": "core-level binding energies and their shifts (XPS)", "surface": "bare CoSi₂(111), ending in a Si–Co–Si trilayer", "species": "SiI4 (silicon tetraiodide), after a reaction on the surface. It is split into I2Si (bonded to the surface's Co and Si) and 2 × I (bonded to the surface's Co and Si). Within the adsorbate 2 I–Si bonds opened.", "structure_from": "r²SCAN+rVV10 in our DFT code relaxed it, after a search with a learned potential. That search was for the whole adsorbate and met this product on the way, so other products may lie lower, and the barrier to it wasn't calculated. In that functional it lies at -3.36 eV from the clean slab and the free adsorbate.", "series": ["Core levels of the products of the adsorption of the compounds SiX4 on bare CoSi₂(111), ending in a Si–Co–Si trilayer, changing the ligands", "Core levels of the products of the adsorption of the compounds MI4 on bare CoSi₂(111), ending in a Si–Co–Si trilayer, changing the central atom M", "Core levels of the products of the adsorption of SiI4 on bare silicides and aluminides, changing the compound"], "slab": "The slab was cut from the bulk crystal, with 3 Si–Co–Si trilayers. The lowest is held at the bulk's places. Here its cell has 55 Si, 27 Co and 4 I in all, on 1.10 nm², which makes 0.91 of the added species per nm².", "definition": "A binding energy is the energy that takes one electron out of that atom's core shell, with the other electrons relaxed and the nuclei held, as in the main line of an X-ray photoelectron spectrum (XPS). It counts from the Fermi level. For a shift from a gas, the clean face's work function is added. A shift is this line less the other, so that a positive one is a higher binding energy. Its initial-state part is the change in the depth of the shell's Kohn–Sham level without a hole, and its final-state part is the rest, which is negative where the hole is better screened. Satellites, multiplets and vibrations are left out.", "method": "Plane-wave PAW DFT in VASP 6.6.1, in r²SCAN, RPBE and PBEsol, all on that one structure, with a cutoff of 450 eV, real-space projectors, Gaussian smearing of 0.15 eV, a shifted 3×3 mesh, and the Coulomb kernel cut off across the vacuum. The PAW files are Si_GW, Co and I. Each energy is the difference of two self-consistent total energies, with and without the hole (ΔSCF). The hole is spherical and has no spin, and the rest of the core is frozen. The runs have no spin. The electron goes to the Fermi level. Our own classical correction, for a charge and its mirror image with the calculated dipole, takes out the repulsion of the hole's periodic images. Charges are Bader's, from critic2, and count the hole's own. They're only a rough guide to a shift, since a hole makes its atom's basin swell, and the border between two atoms of one element moves easily. So a species' gain of Bader electrons overstates what the hole draws from the slab, most of all where its atom is bonded to the surface. A bond here is a distance within about 0.4 Å of the sum of two covalent radii.", "scale": "The calculation gives only differences, so each functional is made to match one measured line of each element, which no shift depends on: Si 2p3/2 at 107.1 eV in SiH4 gas (our estimate from the 107.3 eV that Ozaki et al., 2016 give for Si 2p, which we take for the doublet's centre); I 3d5/2 at 627.56 eV in HI gas (as given by Beach, 1985); Co 2p3/2 at 778.06 eV from the Fermi level in CoTe₂ (as given by Shelke et al., 2025).", "known_errors": "Our lab check was on faces of metals, clean and with atoms or small molecules. r²SCAN missed 19 measured shifts of the substrate's own top atoms by 0.07 eV on average, or 20% of their mean size (RPBE by 0.06 eV and PBEsol by 0.06 eV), and by 0.1 at most, and had the right sign in 15 of the 15 of 0.2 eV or more. It missed 34 binding energies by 0.20 eV on average, or 0.05% (RPBE by 0.26 eV and PBEsol by 0.27 eV), and by 0.7 at most. In a change of those from one species or surface to another it missed by 0.29 eV, or 23% of the changes' mean size. That met our own marks. It had no case like this one, with such a species on this sort of substrate, so these values' errors may be larger. The scale of Co is set in a metallic crystal, and carries over to other materials less well. On such scales r²SCAN's binding energies of gases were off from measurements by -0.1 to +0.1 eV for Sn, -1.2 to -0.3 eV for Ti, -1.1 to -0.3 eV for Cr, +0.3 to +0.4 eV for Fe and +0.2 to +0.9 eV for Co (at most 0.3%), and no other element was tested. A distance between such a line and another element's has that error too, and shifts between like compounds should be surer. On the molecules by which we chose the PAW files, r²SCAN's shifts differed on average from those of all-electron PySCF, whose whole core relaxes, by 0.18 eV for Si (7%; 6 molecules; 0.11 eV in the final-state part alone), 0.05 eV for I (1%; 3 molecules; 0.32 eV in the final-state part alone) and 0.04 eV for Co (5%; 2 molecules; 0.17 eV in the final-state part alone). In tests on Al, Cu or Ru, a line moved by 0.02 eV on average and 0.07 at most with the holes twice as far apart, at the same coverage (6 holes, in PBEsol); by 0.01 eV on average and 0.02 at most with a finer k-mesh (6 holes, in PBEsol); by 0.04 eV on average and 0.14 at most with a cutoff of 600 eV and exact projectors (6 holes, in r²SCAN). At the top of a tall species the holes' distance moved one by 0.11 eV. No thicker slab of a metal was tested. No shift of a surface species from a free molecule was checked against measurements, and such a one also has the error of the face's vacuum level. The lines are for this coverage, and include the field of the species in the other cells. In three PBEsol tests outside metals, a quarter of the coverage moved a line by 0.14 to 0.37 eV, or 14 to 27% of the species' change to the vacuum level. A line also depends on its structure: bonds 0.02 Å shorter moved one molecule's Hf 4f by 0.22 eV.", "substrate": {"about": "Its own lines are of a hole in a supercell of 81 atoms of the bulk crystal, at the slab's calculated lattice. The scales' crystals have lattices of their own, so even a pure metal's line can differ a little from the one that sets its scale.", "binding_energy_eV": {"Co 2p3/2": {"r²SCAN": 778.54, "RPBE": 778.61, "PBEsol": 778.59}, "Si 2p3/2": {"r²SCAN": 99.39, "RPBE": 99.5, "PBEsol": 99.58}}, "clean_face's_work_function_eV": {"r²SCAN": 5.29, "RPBE": 5.06, "PBEsol": 5.2}, "work_function_with_the_species_in_r²SCAN_eV": 4.56}, "lines": [{"line": "Si 2p3/2", "atom": "Si1", "which_is": "Si in I2Si, bonded to 2 I, and to Co and Si of the surface", "atoms_like_it_with_itself": 1, "bond_lengths_ang": {"I": [2.46, 2.74], "surface Co": [2.19], "surface Si": [2.36]}, "height_over_the_clean_face's_outermost_heavy_atom_ang": 1.5, "binding_energy_eV": {"r²SCAN": 100.12, "RPBE": 100.13, "PBEsol": 100.25}, "shifts": [{"from": "the substrate's own line", "eV": {"r²SCAN": 0.73, "RPBE": 0.64, "PBEsol": 0.68}, "initial-state_part_in_r²SCAN_eV": 1.1, "final-state_part_in_r²SCAN_eV": -0.37}, {"from": "free SiI4's Si bonded to 4 I", "eV": {"r²SCAN": -3.38, "RPBE": -3.32, "PBEsol": -3.26}, "initial-state_part_in_r²SCAN_eV": -0.73, "final-state_part_in_r²SCAN_eV": -2.65}], "in_r²SCAN": {"bader_charge_without_and_with_the_hole_e": [0.69, -0.28], "species'_gain_of_bader_electrons_with_the_hole": 1.46, "correction_for_the_hole's_images_already_included_eV": 0.0}}, {"line": "I 3d5/2", "atom": "I2", "which_is": "I, bonded to Si and Co of the surface", "atoms_like_it_with_itself": 2, "bond_lengths_ang": {"surface Si": [2.63], "surface Co": [2.67]}, "height_over_the_clean_face's_outermost_heavy_atom_ang": 2.1, "binding_energy_eV": {"r²SCAN": 619.51, "RPBE": 619.57, "PBEsol": 619.59}, "shifts": [{"from": "free SiI4's I bonded to Si", "eV": {"r²SCAN": -1.71, "RPBE": -1.79, "PBEsol": -1.72}, "initial-state_part_in_r²SCAN_eV": 0.84, "final-state_part_in_r²SCAN_eV": -2.55}], "in_r²SCAN": {"bader_charge_without_and_with_the_hole_e": [-0.33, 0.04], "species'_gain_of_bader_electrons_with_the_hole": 0.74, "correction_for_the_hole's_images_already_included_eV": 0.0}}, {"line": "I 3d5/2", "atom": "I3", "which_is": "I in I2Si, bonded to Si, and to Co of the surface", "atoms_like_it_with_itself": 1, "bond_lengths_ang": {"Si": [2.74], "surface Co": [2.63]}, "height_over_the_clean_face's_outermost_heavy_atom_ang": 2.1, "binding_energy_eV": {"r²SCAN": 620.02, "RPBE": 620.05, "PBEsol": 620.06}, "shifts": [{"from": "free SiI4's I bonded to Si", "eV": {"r²SCAN": -1.2, "RPBE": -1.31, "PBEsol": -1.25}, "initial-state_part_in_r²SCAN_eV": 1.55, "final-state_part_in_r²SCAN_eV": -2.75}], "in_r²SCAN": {"bader_charge_without_and_with_the_hole_e": [-0.24, 0.04], "species'_gain_of_bader_electrons_with_the_hole": 0.83, "correction_for_the_hole's_images_already_included_eV": 0.0}}, {"line": "I 3d5/2", "atom": "I4", "which_is": "I in I2Si, bonded to Si", "atoms_like_it_with_itself": 1, "bond_lengths_ang": {"Si": [2.46]}, "height_over_the_clean_face's_outermost_heavy_atom_ang": 3.7, "binding_energy_eV": {"r²SCAN": 619.74, "RPBE": 619.78, "PBEsol": 619.77}, "shifts": [{"from": "free SiI4's I bonded to Si", "eV": {"r²SCAN": -1.48, "RPBE": -1.59, "PBEsol": -1.54}, "initial-state_part_in_r²SCAN_eV": 0.63, "final-state_part_in_r²SCAN_eV": -2.11}], "in_r²SCAN": {"bader_charge_without_and_with_the_hole_e": [-0.49, 0.01], "species'_gain_of_bader_electrons_with_the_hole": 0.84, "correction_for_the_hole's_images_already_included_eV": -0.03}}, {"line": "Co 2p3/2", "atom": "Co5", "which_is": "surface Co bonded to 7 Si, and to Si of the species", "atoms_like_it_with_itself": 1, "bond_lengths_ang": {"Si": "2.22 to 2.38", "species Si": [2.19]}, "height_over_the_clean_face's_outermost_heavy_atom_ang": -0.6, "binding_energy_eV": {"r²SCAN": 778.66, "RPBE": 778.7, "PBEsol": 778.69}, "shifts": [{"from": "the substrate's own line", "eV": {"r²SCAN": 0.12, "RPBE": 0.1, "PBEsol": 0.1}, "initial-state_part_in_r²SCAN_eV": 0.22, "final-state_part_in_r²SCAN_eV": -0.1}], "in_r²SCAN": {"bader_charge_without_and_with_the_hole_e": [-1.25, -0.89], "correction_for_the_hole's_images_already_included_eV": 0.0}}, {"line": "Si 2p3/2", "atom": "Si6", "which_is": "surface Si bonded to 3 Co and Si, and to Si of the species", "atoms_like_it_with_itself": 1, "bond_lengths_ang": {"Co": [2.21, 2.27, 2.35], "Si": [2.57], "species Si": [2.36]}, "height_over_the_clean_face's_outermost_heavy_atom_ang": 0.0, "binding_energy_eV": {"r²SCAN": 99.1, "RPBE": 99.2, "PBEsol": 99.32}, "shifts": [{"from": "the substrate's own line", "eV": {"r²SCAN": -0.29, "RPBE": -0.29, "PBEsol": -0.26}, "initial-state_part_in_r²SCAN_eV": -0.15, "final-state_part_in_r²SCAN_eV": -0.14}], "in_r²SCAN": {"bader_charge_without_and_with_the_hole_e": [0.57, -0.52], "correction_for_the_hole's_images_already_included_eV": 0.0}}, {"line": "Co 2p3/2", "atom": "Co7", "which_is": "surface Co bonded to 7 Si, and to I of the species", "atoms_like_it_with_itself": 3, "bond_lengths_ang": {"Si": "2.25 to 2.38", "species I": [2.67]}, "height_over_the_clean_face's_outermost_heavy_atom_ang": -0.5, "binding_energy_eV": {"r²SCAN": 778.42, "RPBE": 778.47, "PBEsol": 778.47}, "shifts": [{"from": "the substrate's own line", "eV": {"r²SCAN": -0.12, "RPBE": -0.13, "PBEsol": -0.12}, "initial-state_part_in_r²SCAN_eV": 0.0, "final-state_part_in_r²SCAN_eV": -0.12}], "in_r²SCAN": {"bader_charge_without_and_with_the_hole_e": [-0.9, -0.64], "range_of_the_like_atoms'_initial-state_shifts_from_this_one_eV": [-0.08, 0.06], "correction_for_the_hole's_images_already_included_eV": 0.0}}, {"line": "Si 2p3/2", "atom": "Si8", "which_is": "surface Si bonded to 3 Co and 3 Si, and to I of the species", "atoms_like_it_with_itself": 2, "bond_lengths_ang": {"Co": [2.19, 2.26, 2.3], "Si": [2.56, 2.57, 2.59], "species I": [2.63]}, "height_over_the_clean_face's_outermost_heavy_atom_ang": -0.1, "binding_energy_eV": {"r²SCAN": 99.34, "RPBE": 99.42, "PBEsol": 99.53}, "shifts": [{"from": "the substrate's own line", "eV": {"r²SCAN": -0.05, "RPBE": -0.07, "PBEsol": -0.05}, "initial-state_part_in_r²SCAN_eV": 0.11, "final-state_part_in_r²SCAN_eV": -0.16}], "in_r²SCAN": {"bader_charge_without_and_with_the_hole_e": [0.65, -0.3], "correction_for_the_hole's_images_already_included_eV": 0.0}}], "agreement_of_the_functionals": {"shifts_whose_sign_they_agree_on": 7, "shifts_whose_sign_they_disagree_on": 0, "other_shifts_within_0.1_eV_of_zero_in_one_or_more": 2, "their_mean_span": "0.07 eV, or 7% of the shifts' mean size"}, "clean_face's_top_atoms'_binding_energies_in_r²SCAN_eV": ["Si bonded to 3 Co and 3 Si, 0.0 Å deep: 98.54", "Co bonded to 7 Si, 0.7 Å deep: 778.24", "Si bonded to 4 Co and 3 Si, 1.4 Å deep: 99.23", "Si bonded to 4 Co, 2.9 Å deep: 99.33"], "structure": {"about": "In Å, with z along the outward normal. The atoms with lines are numbered, and the rest of the species and the slab's nearest atoms follow.", "cell_ang": [[11.259, 0.0, 0.0], [-5.629, 9.75, 0.0], [0.0, 0.0, 22.0]], "atoms": ["Si1 0.00 0.00 0.00", "I2 -6.52 -0.80 0.55", "I3 -2.69 -0.09 0.55", "I4 0.87 -0.75 2.17", "Co5 0.47 -0.46 -2.08", "Si6 0.36 1.81 -1.47", "Co7 -7.05 -0.38 -2.03", "Si8 -5.14 -1.56 -1.56", "I -8.39 2.73 0.53", "Co -5.15 -3.65 -2.19", "Co -1.41 2.88 -2.24", "Si 2.32 -1.56 -1.57", "Si -1.35 -1.62 -1.59", "Si -6.99 1.82 -1.58", "Co -3.24 -0.42 -2.00", "Co -8.97 2.86 -2.04", "Si 2.32 0.68 -2.90", "Si -1.39 0.68 -2.96", "Si 0.48 -2.62 -3.02", "Si -5.12 0.64 -2.92", "Si -7.04 -0.40 -4.40", "Si 0.47 -0.41 -4.47", "Si -7.03 -2.56 -2.96", "Si -3.26 -2.57 -2.99", "Si 0.48 3.95 -2.98", "Si -3.29 1.88 -1.61", "Si -3.28 -4.66 -1.56"]}, "run_times": ["the ground state of a slab in VASP, in PBEsol and then RPBE and then r²SCAN (86 atoms): 1,649 s on 16 vCPUs (AMD EPYC).", "a core hole of a slab in VASP, in PBEsol and then RPBE and then r²SCAN, 8 runs (86 atoms): 1,062 to 2,166 s each on 16 vCPUs (AMD EPYC)."]}